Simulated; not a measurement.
{"formula": "Y10RuAl3", "space_group": "P6_3/mmc", "property": "Bader charges", "method": {"name": "r²SCAN, with Bader's analysis of the density", "program": "our DFT code", "known_error": "In our tests on over 100 crystals, our DFT code's and VASP's mean charges of an element differed by 0.01 e in the median, and by about 0.3 e at most, in perchlorates, where our DFT code's match a calculation with all the electrons."}, "notes": ["Sites are numbered by element in the order of the structure's list, and are given only where an element's atoms differ by 0.05 e or more.", "A Bader charge is not an oxidation state: in a salt it's usually smaller, and in an alloy it also counts how the atoms share the space.", "Our own script averages the atoms' charges, and gives any maximum of the density on a bond between two like atoms of a non-metal or metalloid to those atoms.", "Electrons between the atoms, as in an electride, count as an atom's unless the density has a maximum there."], "structure": {"cell": {"a": 9.61, "c": 9.619}, "sites": [["Y", "2a", 0, 0, 0], ["Y", "6h", 0.5406, 0.0812, 0.25], ["Y", "12k", 0.2081, 0.4162, 0.0604], ["Ru", "2c", "1/3", "2/3", 0.25], ["Al", "6h", 0.8873, 0.7746, 0.25]], "relaxed_in": "r²SCAN", "starting_structure": "a measured one from the Crystallography Open Database"}, "values": {"mean_charges_e": {"Y": 0.98, "Ru": -3.12, "Al": -1.94}, "charges_of_unlike_sites_e": {"Y1": 1.09, "Y2": 0.68, "Y3": 1.11}, "mean_basin_volumes_Å3": {"Y": 22.9, "Ru": 37.2, "Al": 36.6}, "electrons_outside_the_atoms_per_formula_unit": 0.88}, "ground_state": {"method": "r²SCAN", "program": "our DFT code", "energy_above_hull_meV_per_atom": 0, "magnetic_order": "none"}, "notes_on_the_results": {"notes": ["The density has maxima away from the nuclei, whose 0.88 electrons per formula unit belong to no atom.", "The basins leave out 2% of the cell, where the density is under 0.001 electrons per bohr³ or belongs to no atom."]}, "run_times": {"this_property": ["Our DFT code, r²SCAN single point with Bader charges (28 atoms, 5×5×5 k-mesh): 23 s on 16 vCPUs (AMD EPYC)."]}}